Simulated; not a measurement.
{"formula": "Sr2CoTaO6", "space_group": "Fm-3m", "property": "large polarons", "method": {"name": "r²SCAN+U (U = 2.3 eV on Co), by Fröhlich's model and Feynman's solution of it, from the band masses, the Born charges and the vibrations at Γ", "program": "dft", "known_error": "In our tests on six simple semiconductors and halides, the electrons' coupling lay within 20% of the value that follows from measurements in five (listed by Devreese, arXiv:cond-mat/0004497) and was half of it in CuCl (whose measured phonon we took from memory), and holes, edges of d or f bands and compounds of Pb, Bi or Po weren't tested."}, "notes": ["Spin–orbit coupling is left out. Where an edge is made of the levels of Ta, other than s levels, it can change that carrier's mass severalfold, and the other values change with the mass.", "Masses are in electron masses, at the polar phonons' energy from each band edge, and α is the Fröhlich coupling. The model leaves out short-range forces, which can trap a carrier whatever its α.", "The remaining notes are on the crystal's structure and ground state.", "In a compound of low-spin Fe, Co or Ni without moments, the gap in r²SCAN+U can be too wide as well as too narrow."], "caution": "Some of these results are doubtful; see the notes after them.", "structure": {"cell": {"a": 7.773}, "sites": [["Sr", "8c", 0.25, 0.25, 0.25], ["Co", "4a", 0, 0, 0], ["Ta", "4b", 0.5, 0.5, 0.5], ["O", "24e", 0.2464, 0, 0]], "relaxed_in": "r²SCAN+U (U = 2.3 eV on Co)", "starting_structure": "a calculated one from the Open Quantum Materials Database"}, "values": {"electron_frohlich_coupling": 2.19, "electron_polaron_binding_meV": 159, "electron_polaron_mass_m_e": null, "hole_frohlich_coupling": 4.28, "hole_polaron_binding_meV": 320, "hole_polaron_mass_m_e": null, "mean_longitudinal_polar_phonon_meV": 70}, "ground_state": {"method": "r²SCAN+U", "program": "dft", "energy_above_hull_meV_per_atom": 0, "magnetic_order": "none"}, "notes_on_the_results": {"notes": ["ε∞ is 5.33 and ε₀ is 20.2, and 1/ε∞ − 1/ε₀, as a mean over directions, is 0.138. The longitudinal polar modes that screen most lie between 41 and 96 meV.", "Electrons, at Γ: the conductivity mass is 0.74, and α uses ⟨√m⟩² = 1.2, over 2 bands. Summed over the polar modes, α is 2.19, and with a mean phonon of 70 meV the length √(ħ/2mω) is 6.7 Å. The polaron is bound by 159 meV, and its mass is 1.1. The bands' mixing, which is left out, would make the polaron heavier. By direction and band, the masses run from about 0.31 to 180 or more, so one mass stands for them only roughly. The conductivity mass and the polaron's mass are unsure, since they depend on how the band is interpolated and averaged between the calculated directions. The band is no ellipsoid, and by a rough estimate its warping could change the polaron's mass by over a fifth. So the polaron's mass counts as no value.", "Holes, at X: the conductivity mass is 4.5, and α uses ⟨√m⟩² = 4.7, over 2 bands. Summed over the polar modes, α is 4.28, and with a mean phonon of 70 meV the length √(ħ/2mω) is 3.4 Å. The polaron is bound by 320 meV, and its mass is 18. With the band's anisotropy, the coupling adds to the polaron's mass, to first order, as α = 5.73 would in a round band. The bands' mixing, which is left out, would make the polaron heavier. By direction and band, the masses run from about 2.0 to 42 or more, so one mass stands for them only roughly. The polaron's mass counts as no value, since at so strong a coupling it rises steeply with any error in α, and the carrier may trap itself. Many carriers would lie further from the edge than the band was followed, so the conductivity mass and the polaron's mass are rough. Another valley at Γ, 0.06 eV further from the gap, is left out. By another interpolation of the bands, summed over the whole zone with any other valleys, the conductivity mass is about 4.1 instead.", "Each band within 0.12 eV of an edge is calculated out to 0.4 Å⁻¹ from it, and interpolated smoothly between the calculated directions. The conductivity mass is from the carriers' mean squared speed in those bands, by Boltzmann's weights. Their kT is set to two fifths of the phonons' energy, so that a parabolic band's current would be carried at that energy.", "For the coupling and the range of masses, a band is taken as a parabola in each direction, which understates α and the polaron's mass where it flattens further out. Where it doesn't reach the phonons' energy, the parabola is fitted where it comes nearest to that, and is rough. In the coupling, a split-off band counts by its Boltzmann factor at 300 K, or is left out if it's over 0.04 eV away and flat in some direction. A polaron's mass is the conductivity mass times the factor that Feynman's whole solution gives for the ellipsoid that best fits its band.", "The lowest vibration at Γ, at 31 cm⁻¹, is too near zero to tell whether the crystal would distort."]}, "run_times": {"this_property": ["r²SCAN+U DFPT Γ-point phonons, permittivity and Born charges with their ground state (10 atoms, 5×5×5 k-mesh, 6×6×6 k-mesh for the field's response in a reduced basis): 3.1 min on 16 vCPUs (AMD EPYC).", "r²SCAN+U single point with band energies, 5 runs (10 atoms, 7×7×7 k-mesh): from 3 s (bands at 2 k-points) to 15 s (bands at 169 k-points) on 4 vCPUs, summing to 31 s.", "Together these used 52 vCPU-minutes."]}}